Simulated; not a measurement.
{"formula": "HfNb2Zn6", "space_group": "R-3m", "property": "optical response and colour of a metal", "method": {"name": "r²SCAN", "program": "dft", "known_error": "In our tests on 21 metals, its reflectance near 633 nm missed the measured one by 4 percentage points in the median, but by 19 to 28 in copper, TiN and AuAl₂, and in an earlier test by 38 in VN."}, "notes": ["The spectrum is that of independent particles, without local fields or spin–orbit coupling. The free electrons' damping isn't calculated, but taken as 0.1 eV. The transitions between bands are smeared by 0.1 eV, and their lifetimes, which would smooth peaks and dips, are left out.", "A reflectance is a flat surface's at normal incidence, and the colour is that of its mirror reflection in daylight. They and ε are means over polarisations. The film is free-standing and has that mean ε, and the sunlight is AM1.5G. The sphere is far smaller than the wavelength, and a value for a range is a mean over photon energy.", "The lowest plasmon is taken as the first energy at which ε₁ rises through zero with an ε₂ under 2, or under 5 if that zero is sharp. The strongest peak of energy loss can lie far higher. Over 8 eV ε₁ often grazes zero, so the plasmon can be many eV wide, and another zero could have counted. Its energy hasn't been tested against measurement."], "values": {"unscreened_plasma_energy_of_free_electrons_eV": 2.91, "least_unscreened_plasma_energy_over_polarisations_eV": 2.27, "polarisation_of_plasmon_and_onset": "along c", "lowest_plasmon_eV": 16.41, "interband_onset_eV": null, "reflectance_percent": {"450 nm": 47, "550 nm": 51, "633 nm": 52, "650 nm": 53}, "permittivity_at_633_nm": {"ε1": 3.5, "ε2": 22}, "interband_ε2": {"0.5 eV": 44, "0.75 eV": 35, "1 eV": 27, "1.25 eV": 22, "1.5 eV": 24, "2 eV": 22, "3 eV": 12, "5 eV": 16}, "colour_CIELAB": {"L*": 77, "a*": 0, "b*": 4, "C*": 4}, "sunlight_absorbed_by_an_opaque_piece_percent": 47, "daylight_through_a_10_nm_film_percent": 23, "width_of_hyperbolic_range_eV": 0.0, "absorption_of_a_small_sphere_in_water_um2_per_um3": {"400 to 700 nm": 15, "700 to 1350 nm": 4.7}, "mean_interband_ε2_from_800_to_2500_nm": 29}, "structure": {"cell": {"a": 7.34, "c": 9.041}, "sites": [["Hf", "3a", 0, 0, 0], ["Nb", "6c", 0, 0, 0.3388], ["Zn", "18g", 0.333, 0, 0.5]], "relaxed_in": "r²SCAN", "starting_structure": "a calculated one from the Alexandria database"}, "ground_state": {"method": "r²SCAN", "program": "dft", "energy_above_hull_meV_per_atom": 96, "magnetic_order": "none"}, "notes_on_the_results": {"notes": ["The free electrons' plasma energy is 2.91 eV (2.3 across c and 3.9 along c). The plasmon is given for light polarised along c, where the crystal conducts best. That polarisation's ε₁ first rises through zero at 1.87 eV, but with an ε₂ of 15 that is too damped to count as a plasmon. The lowest zero that is sharp, or has little loss, is the plasmon at 16.41 eV.", "Up to 8 eV, the mean ε₂ of the transitions between bands has a local peak of 16 at 5.0 eV. For light polarised along c, the ε₂ of the transitions between bands is already over 1 at 0.3 eV, the lowest energy that is looked at, so no onset is given. A clear window, in which it stays under 1 just above the plasmon, is looked for only where the plasmon lies under 5 eV.", "At 633 nm, depending on the polarisation, it reflects 55% across c and 47% along c, a contrast of 9 points by the unrounded values.", "Between 0.5 and 5 eV, a small sphere of it in water absorbs with its most prominent peak at 4.16 eV, where its cross-section for each volume is 37 μm² per μm³ and ε is 1.4 + 8.9i for the polarisation that absorbs most. The sphere's plasmon needs ε₁ near −3.5 and a small ε₂.", "From 0.32 eV to 1.86 eV, ε₁ is negative for one polarisation and positive for another, and that is the widest of several such stretches. But to count as hyperbolic it has to be larger in size than ε₂ in both, and no such range is 0.05 eV wide. Within that stretch it comes nearest at 0.67 eV, where ε is 14 + 35i across c and −19 + 46i along c."]}, "run_times": {"this_property": ["r²SCAN single point with independent-particle optics (9 atoms, 500 k-points, 121 bands, k·p interpolation between the k-points): 3.2 min on 4 vCPUs (Intel Xeon)."]}}